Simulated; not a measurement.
{"formula": "La2Pt4AuAl3", "space_group": "P-4m2", "property": "orbital make-up of the electronic states", "method": {"name": "r²SCAN, with Löwdin's projections of the states", "program": "our DFT code", "known_error": "In our tests on 61 crystals, our DFT code and VASP agreed within 0.05 eV on a centre and 1 point on a share nine times in ten, but another choice of orbitals often changes a share by 10 to 60% of itself, and typically moves a centre by 0.1 eV, or by 0.3 for an early metal's d and 0.7 for a metal's p."}, "notes": ["Our DFT code projects the states on free atoms' orbitals, made orthogonal by Löwdin's method, and our own script averages over energy, so counts and shares are approximate.", "A shell's centre is the mean energy of the middle 80% of its filled states, over all its element's atoms, and its marks are the means around their 10% and 90% points. Its count includes its share of the bonds, so a formally empty shell has one too.", "Energies are from the Fermi level, and states are counted down to −12 eV, or −17 for La 5d and Al 3p. A shell may have gaps between its marks, so its centre is a mean and needn't be a level. Weight in a distant band can pull a mark far out, and the centre too.", "Densities of states are of both spins, and are converged to about 5%, except beside narrow peaks and in dips. Those at the Fermi level are averaged over about 0.1 eV, so beside a steep edge they take in its tail.", "The rest of the states lies in shells that aren't named, such as most elements' outer s, or in no orbital, as between the atoms. Most metals' empty p shells aren't projected on, so their neighbours' counts and shares take in part of that weight.", "The d shell of La is wide enough to take in part of the neighbours' states, so its weight in the filled states and at the Fermi level can be too high.", "The f shell of La is empty in the free atom, so its count is mixed in from other states, and its weight in the filled states and at the Fermi level depends much on the projection.", "These states are calculated without spin–orbit coupling, which would split Au 5d and Pt 5d."], "structure": {"cell": {"a": 4.172, "c": 11.329}, "sites": [["La", "2g", 0, 0.5, 0.2554], ["Pt", "1a", 0, 0, 0], ["Pt", "1b", 0.5, 0.5, 0], ["Pt", "2g", 0, 0.5, 0.6591], ["Au", "1c", 0.5, 0.5, 0.5], ["Al", "1d", 0, 0, 0.5], ["Al", "2g", 0, 0.5, 0.8784]], "relaxed_in": "r²SCAN", "starting_structure": "a calculated one from the Alexandria database"}, "values": {"filled_shells": {"La 5d": {"electrons_per_atom": 2.1, "centre_eV": -2.98, "lower_mark_eV": -6.4, "upper_mark_eV": -0.4}, "La 4f": {"electrons_per_atom": 0.2, "centre_eV": -2.29, "lower_mark_eV": -4.9, "upper_mark_eV": -0.3}, "Pt 5d": {"electrons_per_atom": 9.0, "centre_eV": -3.79, "lower_mark_eV": -5.6, "upper_mark_eV": -2.3}, "Au 5d": {"electrons_per_atom": 9.6, "centre_eV": -4.91, "lower_mark_eV": -6.0, "upper_mark_eV": -2.6}, "Al 3p": {"electrons_per_atom": 2.1, "centre_eV": -3.46, "lower_mark_eV": -6.5, "upper_mark_eV": -0.5}}, "states_at_the_fermi_level_per_eV_per_atom": 0.41, "mean_states_per_eV_per_atom_in_ranges_from_the_fermi_level": {"−1.5 to 0 eV": 0.37, "−0.3 to 0 eV": 0.39, "0 to 0.3 eV": 0.55, "0 to 1.5 eV": 0.57}, "shares_at_the_fermi_level_percent": {"Al 3p": 30, "La 5d": 27, "Pt 5d": 19, "La 4f": 4, "Au 5d": 2, "the rest": 18}, "states_at_the_fermi_level_per_eV_per_atom_of_its_element": {"La 5d": 0.56, "La 4f": 0.081, "Pt 5d": 0.2, "Au 5d": 0.072, "Al 3p": 0.4}}, "ground_state": {"method": "r²SCAN", "program": "our DFT code", "energy_above_hull_meV_per_atom": 66, "magnetic_order": "none"}, "notes_on_the_results": {"notes": ["Within 1.5 eV of the Fermi level the density of states, per eV and atom and averaged over about 0.1 eV, is highest (0.77) at +0.60 eV. Within 1.5 eV of the Fermi level it is lowest (0.22) at −1.25 eV."]}, "run_times": {"this_property": ["Our DFT code, r²SCAN single point with density of states (10 atoms, 324 k-points, 1,536-point k-mesh for the density of states): 30 s on 16 vCPUs (AMD EPYC)."]}}